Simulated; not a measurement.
{"formula": "C10H14O2", "space_group": "Cc", "property": "effective masses", "method": {"name": "r²SCAN+rVV10 without spin–orbit coupling or phonons, as the bare bands' conductivity masses, averaged over each edge's carriers at 300 K", "program": "The DFT code and BoltzTraP2 26.3.1"}, "notes": ["A carrier's mass is the harmonic mean over directions.", "The distance to the next band is the least at one k-point, among the states within 0.1 eV of the edge.", "Values are capped at 50 mₑ. A heavier mass is only rough, and the interpolation's noise can make it far too light.", "Coordinates of k are in the reciprocal axes of the conventional cell.", "The remaining notes are on the crystal's structure and ground state.", "In a crystal of molecules, the gap in r²SCAN+rVV10 was typically 35 to 45% narrower than by G₀W₀ in our tests."], "structure": {"cell": {"a": 11.809, "b": 8.929, "c": 8.111, "beta": 99.51}, "sites": [["C", "4a", 0, 0.0754, 0], ["C", "4a", 0.0718, 0.2192, 0.005], ["C", "4a", 0.1155, 0.2479, 0.838], ["C", "4a", 0.129, 0.4145, 0.804], ["C", "4a", 0.1665, 0.2145, 0.1546], ["C", "4a", 0.2282, 0.1653, 0.8474], ["C", "4a", 0.2792, 0.2116, 0.1504], ["C", "4a", 0.2915, 0.1638, 0.702], ["C", "4a", 0.3202, 0.2238, 0.9866], ["C", "4a", 0.423, 0.1378, 0.9455], ["H", "4a", 0.0146, 0.3117, 0.0254], ["H", "4a", 0.0508, 0.0223, 0.4761], ["H", "4a", 0.0456, 0.4683, 0.7709], ["H", "4a", 0.0533, 0.1995, 0.7367], ["H", "4a", 0.1385, 0.2109, 0.2756], ["H", "4a", 0.1761, 0.4329, 0.7004], ["H", "4a", 0.1751, 0.4727, 0.9135], ["H", "4a", 0.2155, 0.0462, 0.8749], ["H", "4a", 0.3399, 0.2078, 0.2666], ["H", "4a", 0.3367, 0.3424, 0.9619], ["H", "4a", 0.4221, 0.0206, 0.9839], ["H", "4a", 0.4241, 0.4174, 0.4027], ["H", "4a", 0.4706, 0.442, 0.6195], ["H", "4a", 0.5069, 0.1874, 0.9886], ["O", "4a", 0.2573, 0.1756, 0.5539], ["O", "4a", 0.4049, 0.144, 0.7625]], "relaxed_in": "r²SCAN+rVV10", "starting_structure": "a measured one from the Crystallography Open Database"}, "values": {"electron_mass_mₑ": 13, "electron_masses_by_direction_mₑ": {"along c": 4.6, "along b": "over 50", "normal to the bc plane": "over 50"}, "electron_density_of_states_mass_mₑ": 14, "effective_density_of_conduction_states_at_300_K_per_cm3": 1.3e+21, "conduction_bottom_at": "zone-boundary point k = (1, 0, 0)", "distance_to_the_next_conduction_band_eV": 0.01, "hole_mass_mₑ": 6.4, "hole_masses_by_direction_mₑ": {"at 3° from the normal to the bc plane": 3.5, "along b": 7.3, "at 3° from c": 24}, "hole_density_of_states_mass_mₑ": 8.3, "effective_density_of_valence_states_at_300_K_per_cm3": 5.9e+20, "valence_top_at": "zone-boundary point k = (1, 0, 0)", "distance_to_the_next_valence_band_eV": 0.0}, "ground_state": {"method": "r²SCAN+rVV10", "program": "dft", "energy_above_hull_meV_per_atom": 145, "magnetic_order": "none"}, "notes_on_the_results": {"notes": ["Electrons, whose edge lies at the zone-boundary point k = (1, 0, 0): 4.63 mₑ along c, 67 along b and 270 normal to the bc plane, with a harmonic mean of 12.8. Their density-of-states mass, with all bands and valleys, is 14.2 mₑ. At the edge's own wavevector, the next band lies 0.11 eV higher. Among the states within 0.1 eV of the edge, that vertical distance falls to about 0.01 eV.", "The remaining notes are on the crystal's structure and ground state.", "Its volume ends 6% smaller than in the measured structure from which it began. The calculation leaves out thermal and zero-point expansion."], "on_the_method": {"known_error": "We have no test on crystals of molecules or on bands as narrow as its electrons' and holes', whose masses depend strongly on the functional, and whose real carriers often hop as small polarons."}}, "run_times": {"this_property": ["r²SCAN+rVV10 single point with band energies, 6 runs (52 atoms, 24 k-points): from 7 s (bands at 2 k-points) to 93 s (bands at 320 k-points) on 16 vCPUs, summing to 4.5 min.", "BoltzTraP2, band interpolation and Boltzmann transport (52 atoms, 7 bands, 396 irreducible k-points): 5 s on 4 vCPUs (AMD EPYC).", "Together these used 72 vCPU-minutes."]}}